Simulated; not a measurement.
{"stack_from_the_bottom_up": "C54 TiSi2(001) | about 7.5 S atoms per nm² | C54 TiSi2(001)", "subject": "The electrical resistance and the adhesion of a join that holds foreign atoms, such as an etch, a precursor or the air leaves, as at the floor of a via in a chip's wiring.", "series": ["Conductors on both sides of about 7.5 S atoms per nm² (what changes is the conductor)", "About 7.5 foreign atoms per nm² between two crystals of C54 TiSi2(001) (what changes is their element)"], "method": {"structure": "Plane-wave PAW r²SCAN in our DFT code, at 0 K, with a smooth cutoff centred on 450 eV and no spin–orbit coupling. The slab has 97 atoms and 59 Å², with vacuum beyond it and a dipole correction. Its crystals share one plane lattice, at which each bulk was relaxed along the normal. Each lead's outer planes keep that bulk's spacing, and the upper ones move as one block. The rest was relaxed with 12 k-points in the plane and 0.2 eV of Gaussian smearing, without spin.", "search": "The learned potentials PET-MAD-XS and PET-MAD proposed forms, in 1,845 relaxations and short anneals. Those varied each crystal's translation and twin, the foreign atoms' places, those of a compound's unlike atoms, and the number of each lead's atoms at its face (by whole formula units), which come from or go to its bulk. The first, independent searches ended 0.00, 0.07, 0.07 and 0.09 J/m² over PET-MAD's lowest, and others went on from their forms, so a lower one may well exist. r²SCAN relaxed 14 forms, and the lowest that kept both leads' crystals whole is given, whose start PET-MAD had put 0.09 J/m² over its own. The faces, their orientation and the repeat were chosen, and the foreign atoms were kept at the join and from forming a gas's molecules, so their loss wasn't tried.", "resistance": "Landauer transmission at zero bias between two semi-infinite perfect crystals, from plane-wave PAW DFT in our DFT code, in r²SCAN, PBEsol and LAK (the meta-GGA of Lebeda, Aschebrock and Kümmel), all on one structure. The junction's potential comes from a slab of 196 atoms, with about 15 Å or more of each crystal, k-points that span 38 Å or more, a Gaussian smearing of 0.1 eV and no search for lower electronic states. Each crystal's potential comes from a bulk run of its own. The plane waves fade out smoothly around 360 eV in r²SCAN, 330 eV in PBEsol and 570 eV in LAK. The conductance per area, G, is averaged over the electrons' energies at 300 K, with the atoms at rest, and is summed over 100 inequivalent k-points in r²SCAN, on a fixed mesh of 14×14. With G₁ and G₂ the perfect crystals' ballistic conductances, the specific resistance is 1/G − (1/G₁ + 1/G₂)/2, a formula that takes the arriving electrons' directions to be randomised. 1 fΩ m² is 10⁻¹⁵ Ω m².", "adhesion": "The work of separation is the least that was found for a cut at the join, with the foreign atoms free to take any place on either face, so a fast crack may need more. The leads' atoms only relax after each such move, though that can rebuild a face. None comes from or goes to the bulk on parting, so the faces keep any vacancies of the join. The potentials relaxed 932 partings, and r²SCAN their best 6. Those came from two independent searches, whose works differed by 0.06 J/m² (5.6%). They tried other places for the foreign atoms only in cuts that ran among them or within about a plane of the nearest, though then from any depth, and only relaxed the other cuts. Each half keeps the stack's plane lattice, and was shaken and relaxed by r²SCAN, with no other search for reconstructions. The energies are single points with 28 k-points and 0.15 eV of smearing, extrapolated to none, each with a search for lower electronic states, which tries other magnetic orders in r²SCAN only. PBEsol and RPBE use r²SCAN's structures, scaled evenly to their own mean volume of the two leads."}, "checks_and_errors": {"resistance": "This method missed its lab check. On sharp joins of 27 pairs of elemental metals, the main method differed from the resistances measured in cold, mostly sputtered multilayers by a factor of 1.8 on average, with 16 too high, and several off by over threefold. A magnet counted by a quarter of the sum of its two spins' resistances. Without the 4 pairs that mix most in those samples the mean factor was 1.6. Where two pairs' measurements differ by over 75%, it ordered them rightly 83% of the time. Through a layer of h-BN it was many orders of magnitude under the one measurement, whose transferred sheet may not have been in clean contact. We found no usable measurement for a conducting liner, a residue or a compound's join. As a second code, SIESTA with TBtrans repeated 88 of our smaller junctions in PBEsol, on the same structures and by the same formula. Of those, 53 had a liner or residue, and 81 were drawn at random. It gave no result on 2 more. It hadn't finished 2 more. Our DFT code's whole resistance differed from SIESTA's by a median 1.9%, and by at most 17%.", "adhesion": "Works of adhesion missed our lab check, on 12 similar pairs, nearly all with Cu. Clean cells at 0 K differed from the measurements, most of which were made hot, by 99% of their size on average (10 too high).", "our_tests_of_these_stacks": "In 12 stacks, longer leads with refined k-points moved the resistance by under 4%, but by 9% through graphene. In eight, denser k-points moved the work by under 1%. The structure is far less sure. Nearly tied forms have differed twofold in resistance. In ten such joins a repeat of 1.6 to 2 times the area, with nearly the same amount, changed the resistance by a median 11% and by up to 33%. It changed the work by a median 11% and by up to 43%, except that the weakest join's doubled. Those changes include any misses of the searches. In 12 drawn at random, a search of twice the effort from another seed ended over 0.01 J/m² lower twice and higher twice, by up to 0.09 J/m² (about 4% of a typical work). ", "limits": "A join with foreign atoms is in the lowest form that was found with the conductors' faces free to rearrange, and not as a process would leave it. Leads of one conductor are aligned or twinned, so their clean join has no ordinary grain boundary and little or no resistance, whereas two conductors' has its own. The repeat is too small for wide islands. Semilocal functionals can make an oxide or a halide conduct too well."}, "layers_in_r²SCAN": {"lower TiSi2": {"crystal": "C54", "axes_of_its_indices_A": [4.8, 8.2, 8.5], "surface_cells": 3, "principal_strains_in_the_plane_percent": [0.0, 0.0], "strain_along_the_normal_percent": 0.0}, "S": {"atoms": {"S": 4}, "atoms_per_nm2": 6.8, "range_of_their_heights_A": 2.01}, "upper TiSi2": {"crystal": "C54", "axes_of_its_indices_A": [4.8, 8.2, 8.5], "surface_cells": 3, "principal_strains_in_the_plane_percent": [0.0, 0.0], "strain_along_the_normal_percent": 0.0, "least_angle_between_its_closest_rows_and_those_of_the_crystal_below_deg": 0}, "the_conductor's_atoms_at_the_join_beyond_two_perfect_faces": 3}, "resistance": {"by_method": {"r²SCAN": {"specific_resistance_fOhm_m2": 2.56, "conductance_per_fOhm_m2": 0.2266, "perfect_crystal's_ballistic_conductance_per_fOhm_m2": 0.539, "percent_of_channels_reflected": 57.9, "change_in_the_resistance_on_every_other_k_point_percent": -1.3}, "PBEsol": {"specific_resistance_fOhm_m2": 2.48, "conductance_per_fOhm_m2": 0.2303, "perfect_crystal's_ballistic_conductance_per_fOhm_m2": 0.538, "percent_of_channels_reflected": 57.2, "change_in_the_resistance_on_every_other_k_point_percent": -0.8}, "LAK": {"specific_resistance_fOhm_m2": 2.59, "conductance_per_fOhm_m2": 0.2254, "perfect_crystal's_ballistic_conductance_per_fOhm_m2": 0.543, "percent_of_channels_reflected": 58.5, "change_in_the_resistance_on_every_other_k_point_percent": -1.2}}, "range_across_methods_as_percent_of_their_mean": 4.4, "what_it_adds_to_a_via_of_10_by_10_nm_in_r²SCAN_ohm": 25.6}, "adhesion": {"the weakest cut": {"work_of_separation_J_m2": {"r²SCAN": 1.03, "PBEsol": 1.42, "RPBE": 0.65}, "S_atoms_on_each_half": {"lower": 1, "upper": 3}, "outer_layers_of_each_relaxed_half_ending_at_its_face": {"lower": "6 Si + 3 Ti / 2 Si + 1 S + 1 Ti (over 0.7 Å)", "upper": "6 Si + 3 Ti / 6 Si + 3 Ti / 3 S"}, "work_functions_of_the_parted_faces_in_r²SCAN_eV": {"lower half": 4.66, "upper half": 4.42}}}, "other_low_forms": [{"r²SCAN_energy_over_the_given_form_J_m2": 0.018, "r²SCAN_specific_resistance_fOhm_m2": 2.74}, {"r²SCAN_energy_over_the_given_form_J_m2": 0.024, "r²SCAN_specific_resistance_fOhm_m2": 3.17}], "with_copper_for_comparison": {"Cu(111) | about 7.5 S atoms per nm² | Cu(111)": {"specific_resistance_fOhm_m2": {"r²SCAN": 0.894, "PBEsol": 0.839, "LAK": 0.945}, "work_of_separation_J_m2": {"r²SCAN": 1.08, "PBEsol": 1.36, "RPBE": 0.44}, "notes": ["On parting, 6 Cu of the leads moved by over 1 Å (up to 2.5), and the work includes whatever that rebuilding gains."]}}, "bonds_and_charges_in_r²SCAN": {"S": {"its_atoms": {"S": {"atoms": 4, "mean_bader_charge_e": -1.28}}, "their_neighbours": {"S-Si": {"shortest_A": 2.17, "within_2.59_A": {"for_each_atom": 1.8, "mean_A": 2.3}}, "S-S": {"shortest_A": 2.99}, "S-Ti": {"shortest_A": 2.43, "within_3.0_A": {"for_each_atom": 2.5, "mean_A": 2.59}}}, "the_leads'_atoms_within_its_range_of_heights": {"Si": {"atoms": 2, "mean_bader_charge_e": -0.27}, "Ti": {"atoms": 1, "mean_bader_charge_e": 1.32}}, "the_leads'_atoms_that_it_touches_beyond_that_range": {"Si": {"atoms": 6, "mean_bader_charge_e": -0.1}, "Ti": {"atoms": 6, "mean_bader_charge_e": 1.31}}}, "the leads' deeper relaxed planes": {"lower TiSi2": {"Si": {"atoms": 12, "mean_bader_charge_e": -0.61}, "Ti": {"atoms": 6, "mean_bader_charge_e": 1.24}}, "upper TiSi2": {"Ti": {"atoms": 6, "mean_bader_charge_e": 1.25}, "Si": {"atoms": 12, "mean_bader_charge_e": -0.61}}}, "net_bader_charge_e_per_nm2": {"S": -8.7}}, "notes": ["From the bottom up, the repeat's layers of atoms around the S are 6 Si + 3 Ti / 6 Si + 3 Ti / 1 S / 2 S + 2 Si + 1 Ti / 1 S / 6 Si + 3 Ti / 6 Si + 3 Ti, with 2.1, 1.2, 1.0, 1.0, 1.3 and 2.1 Å between their mean heights. The plane there that the fewest bonds between the leads' atoms cross has 26% as many as in the lower crystal, counting a bond as fading from 2.62 to 2.93 Å.", "On parting, 1 Si of the leads moved by over 1 Å (up to 1.2), and the work includes whatever that rebuilding gains.", "r²SCAN found moments of up to 0.3 μB in the upper half, counting the slab's far faces. The other methods' single points lost them, so those moments may be an artefact of r²SCAN."], "structure": {"about": "The relaxed slab. Its first 18 atoms and its next 18 are perfect crystal, which the lower and the upper lead continue.", "cell_A": [[8.2279, 0.0, 0.0], [-4.1139, 7.1682, 0.0], [0.0, 0.0, 36.0]], "atoms_A": [["Si", 2.777, 4.779, 8.63], ["Si", -1.337, 2.389, 8.63], ["Si", 2.777, 0.0, 8.63], ["Si", 1.337, 2.389, 8.63], ["Si", 5.451, 0.0, 8.63], ["Si", 5.451, 4.779, 8.63], ["Ti", 0.0, 4.779, 8.63], ["Ti", 4.114, 2.389, 8.63], ["Ti", 0.0, 0.0, 8.63], ["Si", 3.394, 3.584, 6.5], ["Si", 7.508, 1.195, 6.5], ["Si", -0.72, 5.973, 6.5], ["Si", 0.72, 3.584, 6.5], ["Si", 4.834, 1.195, 6.5], ["Si", -3.394, 5.973, 6.5], ["Ti", 2.057, 5.973, 6.5], ["Ti", -2.057, 3.584, 6.5], ["Ti", 2.057, 1.195, 6.5], ["Ti", 2.238, 3.564, 25.986], ["Ti", -1.876, 5.954, 25.986], ["Ti", 6.352, 1.175, 25.986], ["Si", 3.575, 5.954, 25.986], ["Si", 3.575, 1.175, 25.986], ["Si", -0.539, 3.564, 25.986], ["Si", 0.901, 5.954, 25.986], ["Si", 0.901, 1.175, 25.986], ["Si", 5.015, 3.564, 25.986], ["Ti", 4.295, 4.759, 28.116], ["Ti", 0.181, 7.148, 28.116], ["Ti", 0.181, 2.369, 28.116], ["Si", 2.958, 7.148, 28.116], ["Si", 2.958, 2.369, 28.116], ["Si", -1.156, 4.759, 28.116], ["Si", 1.518, 4.759, 28.116], ["Si", -2.596, 7.148, 28.116], ["Si", 5.632, 2.369, 28.116], ["Si", -1.036, 6.121, 14.913], ["Si", 3.446, 3.593, 15.099], ["Si", 7.537, 1.042, 14.989], ["Si", -3.46, 6.039, 15.193], ["Si", 1.003, 3.508, 14.831], ["Si", 4.749, 1.1, 15.102], ["Ti", 2.033, 1.248, 15.112], ["Ti", 2.062, 5.94, 15.063], ["Ti", -2.01, 3.541, 15.137], ["Si", 2.819, 2.388, 12.898], ["Si", 2.774, 7.143, 12.881], ["Si", -1.33, 4.751, 12.913], ["Si", 1.312, 0.003, 12.909], ["Si", 1.331, 4.829, 12.855], ["Si", 5.444, 2.373, 12.961], ["Ti", -0.017, 2.37, 12.893], ["Ti", 4.115, 0.001, 12.89], ["Ti", 4.13, 4.781, 12.939], ["Si", 3.376, 1.2, 10.774], ["Si", 3.403, 5.963, 10.78], ["Si", -0.725, 3.579, 10.768], ["Si", 0.735, 1.19, 10.775], ["Si", 0.721, 5.982, 10.75], ["Si", 4.853, 3.577, 10.799], ["Ti", 2.063, 3.587, 10.765], ["Ti", 6.171, 1.198, 10.774], ["Ti", -2.051, 5.965, 10.776], ["Ti", 0.211, 7.159, 19.562], ["Ti", 0.17, 2.348, 19.372], ["Ti", 4.301, 4.723, 19.539], ["Si", 2.918, 2.442, 19.564], ["Si", -0.835, 4.67, 19.724], ["Si", 2.905, 7.107, 19.48], ["Si", 1.208, 0.073, 19.722], ["Si", 5.568, 2.326, 19.555], ["Si", 1.604, 4.663, 19.569], ["Ti", 2.244, 1.183, 21.702], ["Ti", -1.893, 3.552, 21.698], ["Ti", 2.237, 5.957, 21.706], ["Si", 3.576, 3.555, 21.71], ["Si", -0.524, 5.99, 21.733], ["Si", -0.593, 1.178, 21.658], ["Si", 0.91, 3.554, 21.687], ["Si", -3.223, 5.916, 21.725], ["Si", 5.025, 1.181, 21.711], ["Ti", 4.293, 2.369, 23.848], ["Ti", 0.177, 4.761, 23.842], ["Ti", -3.939, 7.152, 23.835], ["Si", 2.96, 4.758, 23.835], ["Si", -1.161, 7.153, 23.851], ["Si", -1.14, 2.372, 23.833], ["Si", 1.497, 2.366, 23.837], ["Si", -2.602, 4.758, 23.85], ["Si", 1.502, 7.153, 23.843], ["S", 0.052, 4.808, 16.297], ["Si", 5.718, 0.164, 17.262], ["S", 1.725, 1.996, 17.405], ["S", -1.799, 6.024, 18.306], ["Si", 3.629, 5.017, 17.066], ["S", 6.694, 2.257, 17.275], ["Ti", 4.182, 2.368, 17.295]]}, "run_times": ["r²SCAN relaxation of a bulk crystal, in our DFT code (6 atoms): 24 s on 16 vCPUs (AMD EPYC).", "r²SCAN relaxation of the bulk crystals on their common plane lattice, in our DFT code (6 atoms): 42 s on 16 vCPUs (AMD EPYC).", "search for the stack's forms with the learned potentials PET-MAD-XS and PET-MAD, 7 runs (97 atoms): 989 to 4,598 s each on 16 vCPUs (AMD EPYC).", "r²SCAN relaxation of the stack, in our DFT code, 14 runs (91 to 100 atoms): 157 to 1,088 s each on 16 vCPUs (AMD EPYC, AMD EPYC 9755, Intel Xeon, Intel Xeon 6975P-C).", "r²SCAN single point of a strained bulk crystal, in our DFT code (6 atoms): 46 s on 16 vCPUs (AMD EPYC).", "r²SCAN single point, in our DFT code, 5 runs (48 to 97 atoms): 279 to 1,379 s each on 16 vCPUs (AMD EPYC, Intel Xeon, Intel Xeon 6975P-C).", "search for the weakest cut with the learned potentials PET-MAD-XS and PET-MAD, 2 runs (97 atoms): 227 to 240 s each on 16 vCPUs (AMD EPYC).", "r²SCAN relaxation of one of the parted halves, in our DFT code, 12 runs (46 to 51 atoms): 32 to 123 s each on 16 vCPUs (AMD EPYC, Intel Xeon).", "PBEsol relaxation of a bulk crystal, in our DFT code (6 atoms): 32 s on 16 vCPUs (AMD EPYC).", "PBEsol single point, in our DFT code, 3 runs (48 to 97 atoms): 90 to 485 s each on 16 vCPUs (AMD EPYC, Intel Xeon).", "RPBE relaxation of a bulk crystal, in our DFT code (6 atoms): 37 s on 16 vCPUs (AMD EPYC).", "RPBE single point, in our DFT code, 3 runs (48 to 97 atoms): 139 to 723 s each on 16 vCPUs (Intel Xeon).", "r²SCAN transmission in our DFT code, 3 runs (196 atoms): 56 to 60 s each on one H100.", "PBEsol transmission in our DFT code (196 atoms): 54 s on one H100.", "LAK transmission in our DFT code (196 atoms): 96 s on one H100."]}